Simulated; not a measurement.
{"material": "amorphous SiO₂/largely crystalline HfO₂ with an oxide layer of 50% Tc and 50% Yb", "family": "dipole layers between amorphous silica and largely crystalline hafnia", "design": {"dopant": "Tc", "codopant": "Yb", "share": 50}, "added_cations_1e14_per_cm2": {"Tc": 3.63, "Yb": 3.63}, "method": "Learned potentials made this structure. NEP89 quenched the two films, and PET-MAD relaxed them, and then, with every mass set to 25 u, melted the middle of the stack at 5000 K, held it at 3200 K for 4.5 ps, cooled it to 1400 K in 9 ps and then to 100 K, and relaxed it. r²SCAN in VASP at 420 eV (PAW, Γ point, dipole correction) then relaxed it for up to 12 steps, towards 0.12 eV/Å. Atoms tagged 0 stayed where the potentials put them, and those tagged 2 moved as one body. A threshold shift is the vacuum step of a blank, which is the same stack with a layer of HfO₂, less this stack's. The learned potential is poor for open 4f shells, so it melted Lu in place of Yb, and only the DFT relaxation tells the two apart. There Yb is trivalent, with its 4f electrons held in the core, so their levels are left out of the gap. In trials with Tc alone, no chain of bonds joined the silica to the hafnia in 8 of 11 cells. The shift of such a cell is that of two separate faces with the oxide between them, and not of a bonded gate stack. Our DFT code has no PAW file of Eu, Gd or Yb with 4f in the core, so VASP calculated these cells. The undoped ones are our DFT code's.", "check_against_measurements": "This method missed its check: for six elements, differences between mean shifts were 0.32 V off, where 0.25 was allowed and predicting no change gives 0.44. That supports a large change's direction, and not its size. The other quantities are unchecked. No measured shift was compared for Tc. No measured shift was compared for Yb.", "limits": "There is no silicon channel, gate metal or fixed charge, and the layer was put at the interface by hand. The potentials have no explicit long-range electrostatics. PET-MAD's energies favour large dipoles more than r²SCAN's do, so it probably exaggerates differences between layers. The slab's free faces can set its gap. The melt's height is fixed by an assumed volume for each oxide, which the added thickness mostly repeats.", "note": "This is one small glass. Its step scatters from glass to glass by 0.6 to 1.2 V, depending on the layer, so only the mean of many is a prediction. A state's shares are of its weight inside VASP's PAW spheres, and another division would give other shares.", "zero_of_the_shifts": "The blank only adds HfO₂ to HfO₂, which should shift nothing, yet its vacuum step lies 0.26 ± 0.05 V from that of the stack with no layer, for an unknown cause. So the zero of these shifts is unsure by about that much, and those from the blank were mostly more negative than the measured ones.", "r2SCAN": {"vacuum_step_hafnia_less_silica_eV": -0.905, "slab_gap_eV": 0.966, "highest_filled_state_shares": {"O": 0.95, "Si": 0.0, "Hf": 0.05, "Tc": 0.0, "Yb": 0.0}, "lowest_empty_state_shares": {"O": 0.37, "Si": 0.0, "Hf": 0.03, "Tc": 0.58, "Yb": 0.01}, "threshold_shift_V": -0.797, "largest_force_left_eV_per_angstrom": 0.486, "dopants": {"Tc": {"effective_coordination_number": 4.04, "oxygen_bond_angstrom": 1.739, "share_of_its_oxygens_on_Si": 0.06, "share_of_its_oxygens_on_Hf": 0.47}, "Yb": {"effective_coordination_number": 5.23, "oxygen_bond_angstrom": 2.187, "share_of_its_oxygens_on_Si": 0.15, "share_of_its_oxygens_on_Hf": 0.55}}, "Si_O_Si_bridges": 46, "oxygens_on_one_Si": 4, "O_O_bonds": 0}, "structure_from_the_learned_potentials": {"cell_angstrom": [10.5, 10.5, 31.0], "elements": "O O O O O Si Si Si Si O Si Si O O O O O O O O Si Si O O Si Si O O O O Si O O Si Si O O Si O O Si Si Si Si O Si O O O O O O Si Si O O O Si O O O O O Si O O O O O Si O O Hf O Hf Hf Hf Hf O O O O O O O O O O O Hf O O O O O O O O O O O O O O Hf Hf Hf O O O O O Hf Hf Hf O O O O O Hf Hf Hf Hf Hf Hf O Hf O Hf Hf O O O O O Hf Hf O O Hf O O O O O O Tc O O O O O O Yb Yb Tc Tc O Yb O O O O O O O Yb Tc O O O", "tags": "0110100111100100111001010110001111000011111110111000011100000000001110012211112111212112212221211212122112122121212112121221222211221111212221121111111111111111111111111111", "positions_angstrom": [[1.5, 6.109, 8.744], [3.204, 2.813, 11.432], [0.564, 1.617, 11.902], [9.453, 1.032, 5.417], [0.167, 7.183, 12.501], [4.208, 8.184, 6.422], [9.647, 2.476, 6.212], [9.778, 6.236, 13.42], [0.67, 8.419, 11.623], [4.041, 9.612, 10.865], [7.022, 4.346, 9.703], [3.072, 6.487, 8.611], [7.533, 4.379, 8.113], [2.811, 6.34, 17.265], [8.498, 3.562, 5.798], [2.8, 2.696, 7.736], [1.908, 1.478, 9.801], [9.525, 4.941, 12.487], [4.968, 7.437, 12.035], [9.347, 2.106, 7.775], [7.524, 4.675, 6.527], [9.727, 4.555, 10.906], [7.769, 8.031, 7.856], [0.69, 3.817, 10.707], [6.704, 9.218, 7.886], [0.149, 6.88, 9.095], [6.696, 5.779, 13.129], [3.265, 4.152, 5.652], [8.193, 6.123, 6.142], [9.105, 8.671, 5.616], [1.628, 2.502, 11.015], [5.774, 2.455, 12.401], [9.382, 0.586, 9.905], [6.746, 1.134, 12.238], [9.963, 10.041, 5.928], [0.976, 9.902, 5.409], [5.645, 8.907, 6.701], [2.952, 1.328, 8.601], [6.315, 0.588, 10.767], [10.422, 5.826, 14.884], [5.764, 5.996, 11.872], [3.693, 8.07, 11.246], [9.768, 0.705, 11.48], [4.792, 3.329, 11.416], [9.722, 5.868, 9.944], [2.338, 2.895, 6.179], [8.42, 1.262, 12.209], [3.504, 6.934, 10.098], [6.596, 5.766, 10.433], [3.351, 7.867, 7.775], [0.69, 3.065, 6.047], [9.98, 10.101, 7.551], [4.397, 5.188, 6.29], [5.172, 10.304, 9.973], [5.899, 9.064, 9.255], [4.607, 4.844, 11.903], [5.934, 4.643, 6.087], [2.359, 10.478, 6.024], [3.961, 5.355, 7.858], [3.424, 9.337, 5.602], [2.252, 0.192, 7.656], [2.692, 1.472, 5.429], [4.458, 0.77, 8.864], [8.807, 7.499, 6.749], [10.143, 7.243, 7.612], [4.354, 6.725, 5.675], [0.418, 8.179, 10.033], [8.373, 3.757, 10.459], [5.686, 3.399, 9.996], [9.003, 0.622, 8.332], [7.481, 0.161, 7.902], [2.254, 8.384, 11.95], [3.9, 5.035, 25.162], [5.05, 3.284, 25.587], [8.676, 5.317, 18.511], [5.364, 3.269, 19.939], [7.459, 8.401, 21.289], [2.32, 2.108, 17.971], [10.3, 3.293, 25.591], [8.741, 8.932, 18.959], [6.091, 8.954, 19.962], [5.742, 10.397, 17.299], [2.608, 3.291, 25.538], [4.956, 4.478, 18.038], [5.371, 5.035, 23.773], [3.882, 3.067, 21.32], [3.591, 10.4, 20.719], [5.37, 8.536, 23.771], [10.297, 10.292, 25.586], [5.0, 10.485, 19.126], [7.855, 10.291, 25.536], [7.897, 8.54, 23.579], [5.371, 1.538, 23.768], [1.363, 10.338, 21.975], [2.605, 10.288, 25.534], [0.54, 2.13, 16.515], [7.509, 6.701, 19.706], [2.649, 1.543, 23.578], [10.464, 10.24, 17.699], [2.648, 8.542, 23.574], [9.099, 3.161, 21.369], [5.047, 10.287, 25.583], [5.045, 6.785, 25.586], [5.471, 6.822, 17.063], [5.026, 8.764, 16.444], [1.236, 10.293, 24.061], [2.516, 1.562, 21.429], [7.898, 5.039, 23.581], [10.296, 6.789, 25.587], [2.024, 4.888, 19.948], [7.853, 6.794, 25.537], [1.603, 6.831, 21.977], [6.489, 3.287, 24.061], [7.793, 1.632, 21.431], [1.239, 3.294, 24.063], [1.164, 8.866, 19.639], [10.075, 3.944, 18.486], [7.9, 1.542, 23.58], [4.145, 2.049, 18.796], [7.857, 3.291, 25.538], [3.151, 5.328, 21.429], [3.898, 8.536, 25.159], [9.148, 8.54, 25.164], [7.752, 5.001, 21.319], [6.485, 6.787, 24.062], [9.151, 5.039, 25.165], [2.604, 6.792, 25.53], [3.903, 1.537, 25.162], [1.351, 3.221, 22.017], [0.296, 3.884, 20.355], [6.486, 10.288, 24.061], [0.12, 8.542, 23.774], [7.073, 10.274, 21.992], [6.589, 3.278, 21.879], [8.48, 1.701, 17.529], [6.736, 6.724, 22.034], [9.152, 1.542, 25.166], [2.457, 8.606, 21.443], [0.121, 1.546, 23.775], [2.649, 5.037, 23.576], [1.234, 6.791, 24.058], [6.267, 8.298, 14.93], [9.547, 8.565, 21.334], [0.119, 5.041, 23.772], [7.298, 4.134, 19.454], [6.38, 1.422, 19.982], [0.533, 8.243, 15.741], [3.911, 5.118, 16.799], [5.022, 5.189, 20.529], [3.826, 7.296, 20.887], [8.265, 5.736, 16.545], [10.204, 9.701, 12.047], [9.209, 0.359, 15.197], [3.284, 8.764, 15.715], [5.322, 7.009, 19.302], [6.677, 6.27, 15.135], [9.756, 0.992, 16.718], [9.998, 9.504, 19.923], [1.401, 2.031, 19.726], [7.898, 9.332, 14.239], [4.615, 5.195, 15.231], [8.542, 8.383, 16.326], [4.028, 8.684, 18.386], [9.538, 5.506, 20.522], [2.869, 3.703, 16.674], [10.276, 6.79, 17.76], [9.476, 0.612, 20.364], [2.071, 8.788, 17.355], [9.736, 7.144, 16.125], [6.519, 0.084, 13.4], [8.644, 7.239, 14.072], [2.53, 0.321, 17.502]]}, "structure_after_r2SCAN": {"cell_angstrom": [10.5, 10.5, 31.0], "elements": "O O O O O Si Si Si Si O Si Si O O O O O O O O Si Si O O Si Si O O O O Si O O Si Si O O Si O O Si Si Si Si O Si O O O O O O Si Si O O O Si O O O O O Si O O O O O Si O O Hf O Hf Hf Hf Hf O O O O O O O O O O O Hf O O O O O O O O O O O O O O Hf Hf Hf O O O O O Hf Hf Hf O O O O O Hf Hf Hf Hf Hf Hf O Hf O Hf Hf O O O O O Hf Hf O O Hf O O O O O O Tc O O O O O O Yb Yb Tc Tc O Yb O O O O O O O Yb Tc O O O", "tags": "0110100111100100111001010110001111000011111110111000011100000000001110012211112111212112212221211212122112122121212112121221222211221111212221121111111111111111111111111111", "positions_angstrom": [[1.5, 6.109, 8.744], [3.213, 2.798, 11.449], [0.577, 1.583, 11.912], [9.453, 1.032, 5.417], [0.099, 7.176, 12.528], [4.208, 8.184, 6.422], [9.647, 2.476, 6.212], [9.795, 6.15, 13.449], [0.637, 8.388, 11.636], [4.005, 9.596, 10.846], [7.022, 4.337, 9.7], [3.072, 6.487, 8.611], [7.533, 4.379, 8.113], [2.765, 6.319, 17.159], [8.498, 3.562, 5.798], [2.8, 2.696, 7.736], [1.922, 1.466, 9.811], [9.532, 4.886, 12.485], [4.95, 7.434, 12.023], [9.347, 2.106, 7.775], [7.524, 4.675, 6.527], [9.726, 4.519, 10.894], [7.769, 8.031, 7.856], [0.688, 3.781, 10.712], [6.704, 9.218, 7.886], [0.139, 6.86, 9.092], [6.695, 5.831, 13.131], [3.265, 4.152, 5.652], [8.193, 6.123, 6.142], [9.105, 8.671, 5.616], [1.639, 2.478, 11.028], [5.791, 2.448, 12.424], [9.387, 0.579, 9.904], [6.756, 1.12, 12.257], [9.963, 10.041, 5.928], [0.976, 9.902, 5.409], [5.645, 8.907, 6.701], [2.952, 1.328, 8.601], [6.28, 0.568, 10.804], [10.469, 5.735, 14.891], [5.761, 6.002, 11.866], [3.666, 8.06, 11.244], [9.768, 0.692, 11.48], [4.805, 3.315, 11.433], [9.723, 5.831, 9.937], [2.338, 2.895, 6.179], [8.422, 1.269, 12.188], [3.495, 6.918, 10.101], [6.599, 5.757, 10.434], [3.351, 7.867, 7.775], [0.69, 3.065, 6.047], [9.98, 10.101, 7.551], [4.397, 5.188, 6.29], [5.154, 10.294, 9.977], [5.903, 9.066, 9.26], [4.621, 4.832, 11.917], [5.934, 4.643, 6.087], [2.359, 10.478, 6.024], [3.961, 5.355, 7.858], [3.424, 9.337, 5.602], [2.252, 0.192, 7.656], [2.692, 1.472, 5.429], [4.458, 0.77, 8.864], [8.807, 7.499, 6.749], [10.143, 7.243, 7.612], [4.354, 6.725, 5.675], [0.385, 8.151, 10.046], [8.368, 3.731, 10.45], [5.69, 3.387, 10.008], [9.003, 0.622, 8.332], [7.481, 0.161, 7.902], [2.223, 8.349, 11.957], [3.826, 4.993, 25.152], [4.976, 3.242, 25.576], [8.602, 5.271, 18.521], [5.291, 3.234, 19.981], [7.358, 8.348, 21.293], [2.301, 2.072, 17.993], [10.226, 3.251, 25.58], [8.75, 8.87, 18.982], [5.995, 8.91, 19.998], [5.72, 10.347, 17.353], [2.534, 3.249, 25.527], [4.85, 4.491, 18.087], [5.297, 4.993, 23.762], [3.798, 3.002, 21.326], [3.516, 10.362, 20.742], [5.296, 8.494, 23.76], [10.223, 10.25, 25.575], [4.924, 10.453, 19.146], [7.781, 10.249, 25.526], [7.823, 8.498, 23.568], [5.297, 1.496, 23.758], [1.26, 10.283, 21.954], [2.532, 10.246, 25.523], [0.542, 2.042, 16.556], [7.484, 6.722, 19.7], [2.576, 1.501, 23.568], [10.44, 10.151, 17.672], [2.574, 8.5, 23.563], [9.014, 3.108, 21.338], [4.973, 10.245, 25.573], [4.971, 6.743, 25.575], [5.426, 6.75, 17.06], [5.032, 8.727, 16.472], [1.162, 10.251, 24.05], [2.434, 1.524, 21.438], [7.825, 4.997, 23.571], [10.222, 6.747, 25.576], [1.931, 4.838, 19.946], [7.78, 6.752, 25.526], [1.529, 6.804, 21.972], [6.415, 3.245, 24.051], [7.714, 1.585, 21.442], [1.165, 3.252, 24.052], [1.107, 8.813, 19.658], [9.955, 3.872, 18.487], [7.826, 1.5, 23.57], [4.111, 2.027, 18.803], [7.783, 3.249, 25.527], [3.048, 5.301, 21.424], [3.824, 8.494, 25.149], [9.074, 8.498, 25.154], [7.702, 4.949, 21.34], [6.411, 6.745, 24.051], [9.078, 4.997, 25.155], [2.53, 6.75, 25.519], [3.829, 1.495, 25.151], [1.262, 3.172, 22.007], [0.213, 3.812, 20.337], [6.413, 10.246, 24.05], [0.046, 8.5, 23.764], [7.037, 10.23, 21.988], [6.521, 3.24, 21.879], [8.458, 1.591, 17.482], [6.662, 6.67, 22.021], [9.078, 1.5, 25.155], [2.411, 8.57, 21.463], [0.048, 1.504, 23.764], [2.575, 4.995, 23.566], [1.16, 6.749, 24.047], [6.286, 8.265, 14.998], [9.486, 8.502, 21.382], [0.046, 4.999, 23.762], [7.2, 4.149, 19.464], [6.299, 1.379, 20.011], [0.585, 8.094, 15.714], [3.866, 5.068, 16.784], [4.918, 5.147, 20.55], [3.729, 7.252, 20.854], [8.262, 5.682, 16.534], [10.178, 9.679, 12.044], [9.267, 0.305, 15.147], [3.296, 8.811, 15.739], [5.265, 6.945, 19.316], [6.641, 6.21, 15.174], [9.755, 0.903, 16.701], [9.955, 9.434, 20.004], [1.352, 2.004, 19.716], [7.903, 9.257, 14.255], [4.628, 5.106, 15.236], [8.61, 8.37, 16.318], [3.998, 8.613, 18.383], [9.468, 5.444, 20.51], [2.826, 3.658, 16.675], [10.212, 6.7, 17.771], [9.417, 0.547, 20.378], [2.09, 8.739, 17.373], [9.756, 7.075, 16.129], [6.574, 0.068, 13.429], [8.663, 7.116, 14.183], [2.519, 0.261, 17.645]]}, "run_times": ["melt and quench of 2 cells with the learned potential PET-MAD, 64 runs (172 atoms): 3,918 to 6,129 s each on 4 vCPUs (AMD EPYC).", "r²SCAN relaxation in VASP, 125 runs (172 atoms): 1,512 to 23,569 s each on 16 vCPUs (AMD EPYC, Intel Xeon).", "HSE06 single point in VASP, 4 runs (172 atoms): 1,584 to 2,868 s each on 16 vCPUs (AMD EPYC).", "r²SCAN relaxation in VASP, with no result as it passed its time limit, 2 runs: 24,004 s each on 16 vCPUs (AMD EPYC)."]}